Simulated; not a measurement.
{"film": "amorphous In–Ga–Zn oxide (In:Ga:Zn = 1:2:1)", "defect": "one added H", "method": "Plane-wave PAW DFT in VASP 6.6.1, with the potentials In_d, Ga_d_GW, Zn, O and H, at 450 eV, in a periodic amorphous cell of about 72 metal atoms, made self-consistent at the one k-point (¼, ¼, ¼). Each run begins with a rough one in PBEsol, which in a charged cell gives a BRMIX warning, as it starts from neutral atoms. Every run is a single point at a structure that r²SCAN relaxed in our DFT code, in a cell that a learned potential had quenched. A defect's structure is a minimum from a search about one site. It needn't be the lowest there, nor its charge the stable one. The cell has one defect for about 100 O, and a uniform background cancels any charge. Its O are matched to the perfect film's by the least movement, which also names any vacant site, and a distance from the defect is from the nearest of that site and its H. r²SCAN and LAK are meta-GGAs, and HSE06 is a screened hybrid. A quadrupole coupling, as NMR sees it, is C_Q = eQV_zz/h, where V_zz is the largest principal value in size of the electric field gradient at the nucleus, with the atoms at rest and no spin. η is that tensor's asymmetry, from 0 to 1, and near 1 the sign of C_Q means little. Q is 2.85783 for ²H, −25.58 for ¹⁷O, 772 for ¹¹⁵In, 107 for ⁷¹Ga and 122 for ⁶⁷Zn, in mb (Pyykkö, Mol. Phys. 116, 1328, 2018), the last good to 8%. The cores are frozen, so their polarisation is left out. The atoms described are any H, any hydroxyl's O, the nearest metal to any H on metal and, where electrons are trapped, the nearby metal or pair of metals whose spheres gain most s electrons in r²SCAN. Beside an H, those must also match the metals that hold the electrons in our DFT code. If that leaves no O or no metal, the most changed one is added, which is that within 4 Å whose 1s level the defect moves most, up or down. In, Ga and Zn count as bonded to O within 2.65, 2.35 and 2.5 Å, and to H within 2.45, 2.2 and 2.25, and H to O within 1.3.", "film's_making": "The film is modelled by 8 cubic, periodic and stoichiometric cells of 171 atoms, with no surface and no hydrogen of their own. A learned potential cooled each from a melt, at 10 K/ps from 1,900 to 700 K, at no pressure. r²SCAN relaxed the cells to zero pressure, though a cube keeps a shear stress of about 1 GPa, and aged them: it put a vacancy (neutral, and +2) or a proton at each O, or a hydride beside each metal atom, relaxed, undid that and relaxed again, and kept any form that was over 0.04 eV lower with no O–O or metal–metal bond. A wider search can still find lower ones. A sputtered or ALD film isn't made so, and its structure may differ.", "known_errors": "Against PySCF's r²SCAN with all electrons in 11 small molecules, the gradients at In, Ga and Zn were on average 10 to 12% too small with the usual potentials, and 2 to 4% with semicore ones, which free the next s and p shells. With either they were about 4% too small at O, and 3% too large at H. In four cells of amorphous InGaZnO₄, semicore potentials raised In's by 10%, Ga's by 9% and Zn's by 4%. No value here is corrected for that. In five defects' cells with the usual potentials, a cutoff of 600 eV or four k-points moved an element's in r²SCAN by under 1% on average. No larger cell was tried, and no second code has repeated a film.", "lab_check": "Against seven measured couplings of Zn, Ga and O in crystalline oxides and hydroxides, r²SCAN's median miss was 20%, which misses our bar of 15%, LAK's 20% and HSE06's 18%. r²SCAN's were 20 to 26% too small at three Ga, 43% at the one Zn, and up to 17% too large at three O. With semicore potentials, which we tried afterwards, its median miss was 18%. We found none at In or H, or in a film.", "series": "Quadrupole couplings: added H atoms in amorphous In–Ga–Zn oxide (In:Ga:Zn = 1:2:1)", "cell": {"name": "cell 3, site 118", "atoms_with_no_defect": "In18 Ga36 Zn18 O99", "side_Å": 12.83, "film's_density_g/cm³": 5.66}, "charge": "−1", "hydrogen_is": "H on metal", "atoms_within_4_Å_of_the_defect_or_described_below,_by_their_numbers_in_this_cell,_xyz_in_Å": "H 171: 0.00 0.00 0.00; Zn 69: 0.70 -0.29 1.50; In 7: 0.98 -0.71 -1.57; O 141: -0.86 -2.20 -0.60; In 0: -2.35 -0.99 0.14; O 118: 0.13 2.69 0.40; O 110: 2.00 1.16 -1.50; O 105: -0.48 0.85 2.60; O 84: 2.62 -0.03 1.10; O 113: -0.37 0.08 -2.96; Zn 62: -1.50 2.24 1.31; O 165: -2.87 1.00 0.65; Ga 49: 1.04 2.68 -1.20; O 162: 0.86 -2.10 2.14; O 123: 1.95 -2.40 -0.69; In 15: 0.40 -3.36 0.59; O 83: -2.94 -0.91 -1.92; O 146: -2.34 -1.71 2.28; Ga 51: -1.76 -1.17 -3.31; Ga 25: 3.46 -1.84 0.38; Ga 44: -0.97 1.78 -3.38; Zn 65: -1.80 -0.26 3.53; In 10: 3.76 1.26 -0.41", "about_this_form": ["This form came from a search for H on metal, which usually isn't the lowest at this charge: in r²SCAN a hydroxyl beside a metal–metal bond is often lower."], "nuclei": [{"nucleus": "²H of atom 171", "is": "an H on metal", "neighbours_(and_how_many_O_each_metal_has)": "Zn at 1.68 Å (3 O), In at 1.98 Å (5 O); nearest O at 2.44 and 2.72 Å", "C_Q_MHz": {"r²SCAN": 0.044, "LAK": 0.045, "HSE06": 0.046}, "η": {"r²SCAN": 0.61, "LAK": 0.61, "HSE06": 0.62}}, {"nucleus": "¹⁷O of atom 141", "is": "the most changed O within 4 Å", "neighbours_(and_how_many_O_each_metal_has)": "In at 2.05 Å (5 O), In at 2.09 Å (6 O), Zn at 2.10 Å (4 O), In at 2.56 Å (5 O)", "from_the_defect_Å": 2.44, "in_the_perfect_film": "Zn at 2.05 Å (4 O), In at 2.09 Å (5 O), In at 2.20 Å (5 O), In at 2.26 Å (6 O)", "moved_from_there_Å": 1.37, "in_the_perfect_film_in_r²SCAN": {"C_Q_MHz": -2.71, "η": 0.48}, "C_Q_MHz": {"r²SCAN": -2.77, "LAK": -2.58, "HSE06": -2.93}, "η": {"r²SCAN": 0.51, "LAK": 0.51, "HSE06": 0.5}}, {"nucleus": "⁶⁷Zn of atom 69", "is": "the nearest metal to an H on metal", "neighbours": "O at 1.92, 1.97 and 1.98 Å; H at 1.68 Å; nearest metal Ga at 3.04 Å", "from_the_defect_Å": 1.68, "in_the_perfect_film": "O at 1.93, 1.95, 1.97 and 2.05 Å; nearest metal Ga at 2.99 Å", "moved_from_there_Å": 0.15, "in_the_perfect_film_in_r²SCAN": {"C_Q_MHz": 14.9, "η": 0.89}, "C_Q_MHz": {"r²SCAN": 17.0, "LAK": 17.2, "HSE06": 17.0}, "η": {"r²SCAN": 0.62, "LAK": 0.62, "HSE06": 0.63}}], "other_atoms_within_4_Å": {"columns": "the atom (and its neighbours), its distance from the defect in Å, C_Q in MHz in the perfect film in r²SCAN, the same here in r²SCAN, LAK and HSE06, and η here in r²SCAN", "rows": ["In 7 (5 O and 1 H, was 5 O) 1.98 170 -143 -142 -151 0.98", "In 0 (5 O) 2.56 218 -302 -300 -318 0.87", "O 118 (InGaZn) 2.72 5.47 5.35 4.99 5.56 0.42", "O 110 (In2Ga) 2.76 4.92 4.37 4.09 4.59 0.10", "O 105 (GaZn3) 2.78 1.75 1.87 1.79 1.93 0.93", "O 84 (InGa2Zn) 2.84 4.24 3.74 3.57 3.80 0.54", "O 113 (InGa2) 2.99 4.83 4.71 4.38 4.94 0.66", "Zn 62 (5 O) 3.00 -18.4 -17.9 -18.2 -18.4 0.82", "O 165 (InZn3) 3.11 -1.59 -1.74 -1.69 -1.79 0.23", "Ga 49 (4 O) 3.11 9.8 11.9 11.8 12.2 0.75", "O 162 (InGaZn) 3.12 3.58 3.79 3.52 3.97 0.57", "O 123 (In3Ga) 3.17 1.58 2.07 2.03 2.06 0.26", "In 15 (6 O) 3.43 -406 -267 -264 -283 0.82", "O 83 (In2Ga) 3.63 4.77 -4.54 -4.34 -4.70 0.81", "O 146 (InGaZn) 3.69 4.97 4.78 4.53 4.92 0.61", "Ga 51 (4 O) 3.93 18.7 20.5 20.6 21.2 0.35", "Ga 25 (5 O) 3.94 -25.4 -24.6 -24.8 -25.5 0.68", "Ga 44 (4 O) 3.94 -11.8 -11.5 -11.4 -11.9 0.34", "Zn 65 (4 O) 3.97 -19.3 18.2 18.4 18.7 0.93", "In 10 (6 O) 3.99 232 -228 -226 -239 0.71"]}, "run_times": ["r²SCAN ground state, with core levels and field gradients, in VASP, 2 runs (171 to 172 atoms): 589 to 829 s each on 16 vCPUs (Intel Xeon).", "LAK ground state, with core levels and field gradients, in VASP (172 atoms): 747 s on 16 vCPUs (AMD EPYC).", "HSE06 ground state, with core levels and field gradients, in VASP (172 atoms): 2,791 s on 16 vCPUs (Intel Xeon)."]}